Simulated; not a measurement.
{"formula": "Ba3MgSb2O9", "space_group": "P6_3/mmc", "property": "relaxed structure and ground state", "method": {"name": "PBEsol", "program": "dft", "in_general": "The crystal is relaxed with density functional theory in a plane-wave PAW code, using PBEsol, a GGA functional, with spin. DFT starts from a learned potential's guess (PET-MAD or PET-OMat) where that lies near the starting structure, and from the starting structure too where the guess goes far. A few collinear magnetic orders are tried wherever a moment survives, and the relaxation keeps the starting symmetry unless such an order lowers it. All this is at 0 K, for perfectly ordered crystals, without zero-point energy, spin–orbit coupling, a Hubbard U or long-range dispersion forces."}, "structure": {"cell": {"a": 5.828, "c": 14.439}, "sites": [["Ba", "2b", 0, 0, 0.25], ["Ba", "4f", "1/3", "2/3", 0.0884], ["Mg", "2a", 0, 0, 0], ["Sb", "4f", "1/3", "2/3", 0.6512], ["O", "6h", 0.5164, 0.0328, 0.25], ["O", "12k", 0.1681, 0.3362, 0.5834]], "relaxed_in": "PBEsol", "starting_structure": "a measured one from the Crystallography Open Database", "before_relaxation": {"space_group": "P6_3/mmc", "cell": {"a": 5.844, "c": 14.409}, "sites": [["Ba", "2b", 0, 0, 0.25], ["Ba", "4f", "1/3", "2/3", 0.0911], ["Mg", "2a", 0, 0, 0], ["Sb", "4f", "1/3", "2/3", 0.6507], ["O", "6h", 0.5192, 0.0384, 0.25], ["O", "12k", 0.1695, 0.339, 0.5839]]}}, "values": {"volume_Å3_per_atom": 14.16, "density_g_per_cm3": 6.44, "formation_energy_eV_per_atom": -2.368, "band_gap_eV": 3.01, "least_direct_gap_eV": 3.01, "magnetic_order": "none"}, "measured": ["Measured at an unlisted temperature: a = 5.844 Å and c = 14.409 Å (Lufaso et al., Chemistry of Materials, 2005; COD 4000604). The relaxed volume is 0.3% smaller. In the measured cell, the relaxed fractional coordinates put every atom within 0.04 Å of its measured place."], "notes_on_the_results": {"notes": ["Relaxed Ba₃MgSb₂O₉: space group P6_3/mmc, 30 atoms in the primitive cell, 14.16 Å³ per atom, 6.44 g/cm³", "Neighbours: Ba1 has 12 O (6 at 2.92 and 6 at 2.94 Å) [BaO₁₂ anticuboctahedron]. Ba2 has 12 O (6 at 2.92, 3 at 2.98 and 3 at 2.99 Å) [BaO₁₂ cuboctahedron]. Mg has 6 O at 2.08 Å [MgO₆ octahedron]. Sb has 6 O (3 at 1.93 and 3 at 2.08 Å) [SbO₆ octahedron, angles 78 to 97°]. O1 has 2 Sb at 2.08 Å (86° apart) and 4 Ba (2 at 2.92 and 2 at 2.98 Å). O2 has 1 Sb at 1.93 Å, 1 Mg at 2.08 Å and 4 Ba (2 at 2.92, 1 at 2.94 and 1 at 2.99 Å). The shortest Sb–Sb distance is 2.85 Å, Ba–Sb 3.46 Å and Ba–Mg 3.60 Å.", "Formation energy: −2.368 eV per atom, from bcc Ba (space group Im-3m), hcp Mg (space group P6_3/mmc), rhombohedral Sb (space group R-3m) and O₂ molecules.", "Magnetism: no moments survive from a start with parallel spins.", "Band gap (PBEsol): 3.01 eV, direct, at Γ."]}, "run_times": {"this_calculation": ["PBEsol single point, 2 runs (30 atoms): 27 s (32 k-points, spin-polarised) and 43 s (147 k-points) on 4 vCPUs (Intel Xeon).", "PBEsol relaxation (30 atoms, 32 k-points, 7 steps): 26 s on 4 vCPUs (Intel Xeon).", "PBEsol single point with band energies (30 atoms, 32 k-points, bands at 40 k-points): 8 s on 16 vCPUs (AMD EPYC).", "PBEsol single point with band energies (30 atoms, 32 k-points, bands at 3 k-points): 18 s on 4 vCPUs (Intel Xeon).", "Together these used 9.7 vCPU-minutes."]}}